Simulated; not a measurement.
{"material": "amorphous SiO₂/largely crystalline HfO₂ with an oxide layer of 50% Be and 50% Nb, at 10.9×10¹⁴ cations/cm²", "family": "thinner and thicker dipole layers between amorphous silica and largely crystalline hafnia", "design": {"dopant": "Nb", "codopant": "Be", "share": 50, "cations": 12}, "added_cations_1e14_per_cm2": {"Be": 5.44, "Nb": 5.44}, "method": "Learned potentials made this structure. NEP89 quenched the two films, and PET-MAD relaxed them, and then, with every mass set to 25 u, melted the middle of the stack at 5000 K, held it at 3200 K for 4.5 ps, cooled it to 1400 K in 9 ps and then to 100 K, and relaxed it. r²SCAN at 500 eV (PAW, Γ point, dipole correction) then relaxed it for up to 12 steps, towards 0.12 eV/Å. Atoms tagged 0 stayed where the potentials put them, and those tagged 2 moved as one body. The undoped stacks' and crystalline oxides' values were calculated beforehand in the DFT code, with the same PAW files. A threshold shift is the vacuum step of a blank, which is the same stack with a layer of HfO₂, less this stack's. The blank's layer has as many cations as this one. What HSE06 adds to the blank is taken from a blank with eight. No cell was tested for whether bonds still join the silica to the hafnia.", "check_against_measurements": "At this dose the method failed its check. With La, Al and Y, mean shifts from the blank were 0.37 V off, where predicting no shift gives 0.29, though the three came out in the measured order. From the stack with no layer, which wasn't the check's zero, they were 0.20 V off. The measured values were interpolated or scaled from other doses, and the other elements and quantities are unchecked at this one. No measured shift was compared for Be. No measured shift was compared for Nb.", "limits": "There is no silicon channel, gate metal or fixed charge, and the layer was put at the interface by hand. The potentials have no explicit long-range electrostatics. PET-MAD's energies favour large dipoles more than r²SCAN's do, so it probably exaggerates differences between layers. The slab's free faces can set its gap. The melt's height is fixed by an assumed volume for each oxide, which the added thickness mostly repeats.", "note": "This is one small glass. Its step scatters from glass to glass by 0.6 to 1.2 V, depending on the layer, so only the mean of many is a prediction. A state's shares are as the DFT code divides it among the atoms, and another division would give other shares.", "zero_of_the_shifts": "The blank only adds HfO₂ to HfO₂, which should shift nothing, yet its vacuum step lies 0.41 ± 0.05 V from that of the stack with no layer, for an unknown cause. So the zero of these shifts is unsure by about that much, and those from the blank were mostly more negative than the measured ones. This layer's mean shift is negative from the blank and positive from the stack with no layer, so the calculation doesn't show which way it moves a threshold.", "threshold_shift_of_all_cells_V": {"mean": -0.128, "standard_error": 0.07, "cells": 126, "mean_from_the_stack_with_no_layer": 0.292}, "r2SCAN": {"vacuum_step_hafnia_less_silica_eV": -1.224, "slab_gap_eV": 3.437, "highest_filled_state_shares": {"O": 0.94, "Si": 0.02, "Hf": 0.02, "Nb": 0.0, "Be": 0.02}, "lowest_empty_state_shares": {"O": 0.31, "Si": 0.0, "Hf": 0.07, "Nb": 0.61, "Be": 0.01}, "threshold_shift_V": -0.033, "largest_force_left_eV_per_angstrom": 0.116, "dopants": {"Be": {"effective_coordination_number": 3.31, "oxygen_bond_angstrom": 1.595, "share_of_its_oxygens_on_Si": 0.24, "share_of_its_oxygens_on_Hf": 0.53}, "Nb": {"effective_coordination_number": 5.23, "oxygen_bond_angstrom": 1.962, "share_of_its_oxygens_on_Si": 0.17, "share_of_its_oxygens_on_Hf": 0.66}}, "Si_O_Si_bridges": 42, "oxygens_on_one_Si": 12, "O_O_bonds": 0}, "HSE06_on_that_structure": {"vacuum_step_hafnia_less_silica_eV": -1.338, "slab_gap_eV": 4.581}, "structure_from_the_learned_potentials": {"cell_angstrom": [10.5, 10.5, 30.0], "elements": "O Si Si O O Si Si O O Si O O Si O O O O O Si O O O O O O O O O Si O O Si O O O Si Si O O O Si O O O Si O O Si O O Si Si Si O Si O O O O Si O O Si Si Si O Si Si O O O O Hf Hf O Hf Hf O O O Hf Hf O O O O O O O O O O Hf O O O Hf Hf Hf O O O O O O Hf O Hf O O O O O O O O O Hf Hf Hf O O O Hf O O O Hf O O Hf Hf Hf O O Hf O O Hf O O Hf O Hf O Nb Nb O O O O Be O Nb O O Be O O O O O Nb O O Be O Be O O Nb Nb O O Be O Be", "tags": "100010111110100100110000101010101110111100001000010111000110101000100110121112112212122212122221121221112221121211222221211111121211212222111122111111111111111111111111111111111", "positions_angstrom": [[10.283, 0.188, 10.033], [2.773, 7.508, 6.227], [5.548, 6.995, 7.032], [3.584, 1.217, 7.972], [2.768, 1.148, 10.529], [3.217, 6.475, 8.738], [10.181, 5.375, 10.788], [3.3, 2.59, 12.752], [4.794, 10.209, 9.746], [6.133, 10.007, 10.623], [7.656, 2.564, 9.422], [2.497, 7.604, 7.827], [2.588, 1.298, 12.131], [8.548, 8.969, 6.07], [0.393, 4.509, 6.806], [0.184, 9.409, 12.261], [6.854, 7.806, 7.544], [10.115, 5.268, 9.169], [4.026, 1.119, 9.507], [6.163, 8.584, 11.362], [9.142, 8.653, 8.64], [6.147, 5.694, 6.27], [2.276, 0.732, 5.84], [8.913, 0.657, 7.607], [1.19, 4.97, 11.24], [10.33, 0.14, 5.462], [0.921, 1.479, 12.276], [8.212, 4.478, 7.513], [10.332, 0.377, 11.649], [4.796, 1.503, 5.69], [9.042, 4.438, 11.455], [2.027, 4.667, 6.76], [3.184, 6.447, 10.348], [8.942, 0.984, 12.2], [4.982, 2.332, 9.981], [0.05, 9.358, 9.06], [6.178, 3.322, 9.579], [3.057, 10.5, 12.949], [6.184, 0.642, 11.845], [1.825, 7.313, 12.326], [6.69, 4.342, 6.97], [7.545, 0.778, 5.346], [4.416, 7.71, 6.075], [2.776, 3.269, 6.35], [0.861, 1.096, 16.36], [5.593, 3.934, 8.113], [2.401, 5.958, 5.792], [9.656, 5.201, 7.622], [9.346, 6.672, 7.011], [9.968, 1.729, 16.942], [8.824, 0.057, 6.075], [3.055, 3.876, 13.743], [0.602, 8.024, 11.537], [0.97, 8.408, 9.99], [1.202, 10.078, 6.167], [2.55, 5.073, 8.248], [4.798, 6.534, 8.392], [9.948, 6.895, 11.354], [3.385, 5.178, 12.774], [6.364, 1.635, 6.103], [6.456, 4.302, 10.844], [6.475, 1.238, 7.685], [7.535, 4.774, 11.984], [3.366, 1.736, 6.457], [7.773, 1.135, 8.669], [0.888, 9.844, 7.758], [2.445, 5.926, 11.695], [8.456, 7.984, 7.335], [6.737, 3.186, 5.858], [1.452, 3.966, 13.949], [7.421, 10.427, 9.709], [1.851, 8.677, 5.574], [4.42, 8.826, 20.486], [4.525, 2.182, 24.228], [3.857, 3.667, 15.122], [8.408, 2.783, 17.573], [0.93, 8.6, 20.526], [2.774, 1.034, 24.652], [0.65, 1.576, 19.827], [9.769, 3.171, 14.184], [2.772, 10.1, 23.125], [6.277, 10.098, 23.123], [4.502, 4.92, 18.952], [4.524, 3.435, 22.646], [6.965, 4.095, 18.664], [6.277, 8.726, 24.593], [9.775, 8.725, 24.604], [8.036, 8.687, 22.641], [0.782, 9.994, 16.138], [2.772, 6.287, 24.653], [9.842, 7.484, 20.694], [4.525, 0.711, 22.837], [9.772, 4.845, 23.129], [8.024, 5.963, 22.833], [6.276, 1.034, 24.651], [6.293, 9.452, 20.97], [8.089, 8.351, 20.49], [4.524, 7.433, 24.225], [4.058, 10.191, 14.616], [1.016, 8.687, 22.641], [8.027, 3.437, 22.644], [9.652, 10.078, 20.804], [4.131, 10.171, 18.996], [7.948, 8.769, 18.534], [1.024, 0.714, 22.836], [2.771, 4.846, 23.131], [4.523, 5.96, 22.838], [1.112, 3.433, 20.469], [5.602, 4.824, 16.677], [6.276, 3.475, 24.599], [3.418, 8.871, 15.945], [8.027, 0.714, 22.833], [1.481, 9.53, 18.746], [8.057, 3.911, 15.893], [1.023, 3.436, 22.649], [2.77, 8.726, 24.593], [6.274, 6.285, 24.652], [8.027, 2.181, 24.227], [6.274, 4.847, 23.128], [8.087, 4.028, 20.372], [4.526, 8.686, 22.641], [7.325, 9.971, 16.106], [2.623, 7.469, 20.512], [2.767, 6.013, 19.131], [1.357, 1.64, 14.947], [8.584, 2.146, 19.712], [9.93, 4.492, 21.042], [8.026, 7.433, 24.224], [2.091, 1.328, 17.469], [9.77, 3.473, 24.603], [4.834, 2.894, 16.776], [1.467, 8.453, 17.093], [1.021, 7.434, 24.226], [2.858, 4.688, 20.996], [9.771, 6.281, 24.654], [9.775, 10.095, 23.127], [9.774, 1.03, 24.654], [1.022, 5.962, 22.838], [4.433, 3.496, 20.41], [6.198, 4.263, 21.09], [2.89, 2.145, 20.673], [6.87, 5.512, 15.308], [2.774, 3.476, 24.604], [1.024, 2.18, 24.231], [9.848, 7.879, 16.735], [6.189, 5.982, 18.476], [7.456, 0.335, 13.188], [5.576, 6.584, 14.016], [2.646, 10.0, 21.002], [1.592, 4.43, 18.832], [7.454, 1.6, 14.584], [9.709, 1.031, 20.1], [9.415, 4.409, 18.495], [6.672, 7.774, 13.121], [7.96, 6.211, 17.224], [0.822, 6.917, 18.488], [4.298, 7.785, 16.736], [7.43, 6.384, 12.101], [5.732, 9.492, 13.917], [4.945, 1.134, 15.62], [7.313, 4.241, 13.531], [0.122, 5.253, 15.972], [9.959, 5.909, 17.516], [7.478, 6.361, 19.878], [7.765, 7.319, 14.905], [6.624, 0.929, 15.909], [6.654, 1.948, 17.105], [0.622, 2.461, 13.868], [3.117, 7.052, 17.431], [5.871, 7.455, 16.944], [7.889, 8.349, 16.699], [2.69, 0.838, 19.222], [5.048, 7.257, 19.441], [8.16, 9.155, 13.252], [8.258, 3.156, 14.484], [4.201, 2.349, 18.62], [0.18, 4.29, 14.738]]}, "structure_after_r2SCAN": {"cell_angstrom": [10.5, 10.5, 30.0], "elements": "O Si Si O O Si Si O O Si O O Si O O O O O Si O O O O O O O O O Si O O Si O O O Si Si O O O Si O O O Si O O Si O O Si Si Si O Si O O O O Si O O Si Si Si O Si Si O O O O Hf Hf O Hf Hf O O O Hf Hf O O O O O O O O O O Hf O O O Hf Hf Hf O O O O O O Hf O Hf O O O O O O O O O Hf Hf Hf O O O Hf O O O Hf O O Hf Hf Hf O O Hf O O Hf O O Hf O Hf O Nb Nb O O O O Be O Nb O O Be O O O O O Nb O O Be O Be O O Nb Nb O O Be O Be", "tags": "100010111110100100110000101010101110111100001000010111000110101000100110121112112212122212122221121221112221121211222221211111121211212222111122111111111111111111111111111111111", "positions_angstrom": [[10.199, 0.169, 10.024], [2.773, 7.508, 6.227], [5.548, 6.995, 7.032], [3.584, 1.217, 7.972], [2.673, 1.185, 10.45], [3.217, 6.475, 8.738], [10.145, 5.377, 10.775], [3.164, 2.544, 12.704], [4.714, 10.197, 9.698], [6.07, 9.981, 10.534], [7.639, 2.551, 9.435], [2.497, 7.604, 7.827], [2.434, 1.286, 12.041], [8.548, 8.969, 6.07], [0.393, 4.509, 6.806], [0.087, 9.383, 12.265], [6.854, 7.806, 7.544], [10.115, 5.268, 9.169], [3.98, 1.125, 9.503], [6.069, 8.528, 11.204], [9.142, 8.653, 8.64], [6.147, 5.694, 6.27], [2.276, 0.732, 5.84], [8.913, 0.657, 7.607], [1.146, 4.962, 11.22], [10.33, 0.14, 5.462], [0.771, 1.486, 12.173], [8.212, 4.478, 7.513], [10.19, 0.333, 11.641], [4.796, 1.503, 5.69], [8.994, 4.434, 11.406], [2.027, 4.667, 6.76], [3.161, 6.439, 10.353], [8.798, 0.889, 12.218], [4.957, 2.317, 9.983], [0.05, 9.358, 9.06], [6.148, 3.298, 9.553], [2.865, 10.448, 12.805], [6.091, 0.593, 11.767], [1.777, 7.3, 12.326], [6.69, 4.342, 6.97], [7.545, 0.778, 5.346], [4.416, 7.71, 6.075], [2.776, 3.269, 6.35], [0.554, 0.934, 16.138], [5.593, 3.934, 8.113], [2.401, 5.958, 5.792], [9.656, 5.201, 7.622], [9.346, 6.672, 7.011], [9.664, 1.583, 16.703], [8.824, 0.057, 6.075], [2.858, 3.807, 13.702], [0.562, 8.022, 11.534], [0.973, 8.427, 10.004], [1.202, 10.078, 6.167], [2.55, 5.073, 8.248], [4.798, 6.534, 8.392], [9.914, 6.895, 11.328], [3.259, 5.12, 12.786], [6.364, 1.635, 6.103], [6.401, 4.35, 10.746], [6.475, 1.238, 7.685], [7.476, 4.784, 11.881], [3.366, 1.736, 6.457], [7.773, 1.135, 8.669], [0.888, 9.844, 7.758], [2.392, 5.913, 11.685], [8.456, 7.984, 7.335], [6.737, 3.186, 5.858], [1.25, 3.884, 13.837], [7.381, 10.406, 9.667], [1.851, 8.677, 5.574], [3.986, 8.574, 20.232], [4.113, 2.003, 23.969], [3.58, 3.58, 15.112], [8.156, 2.662, 17.363], [0.516, 8.426, 20.271], [2.362, 0.854, 24.393], [0.26, 1.386, 19.585], [9.56, 3.078, 14.03], [2.36, 9.92, 22.866], [5.865, 9.919, 22.864], [4.07, 4.579, 18.489], [4.112, 3.256, 22.387], [6.563, 3.963, 18.405], [5.865, 8.546, 24.334], [9.363, 8.545, 24.345], [7.624, 8.508, 22.382], [0.406, 9.848, 15.876], [2.36, 6.107, 24.394], [9.438, 7.31, 20.408], [4.113, 0.531, 22.578], [9.36, 4.665, 22.87], [7.612, 5.784, 22.574], [5.864, 0.854, 24.392], [5.858, 9.216, 20.704], [7.682, 8.179, 20.258], [4.112, 7.253, 23.966], [3.817, 10.143, 14.496], [0.604, 8.507, 22.382], [7.615, 3.258, 22.385], [9.253, 9.925, 20.581], [3.715, 9.865, 18.72], [7.588, 8.756, 18.352], [0.612, 0.535, 22.577], [2.359, 4.667, 22.872], [4.111, 5.781, 22.579], [0.708, 3.246, 20.204], [5.344, 4.835, 16.413], [5.864, 3.295, 24.34], [3.089, 8.831, 15.775], [7.614, 0.534, 22.574], [1.056, 9.367, 18.503], [7.847, 3.86, 15.742], [0.611, 3.256, 22.39], [2.358, 8.547, 24.334], [5.862, 6.106, 24.393], [7.614, 2.001, 23.968], [5.862, 4.668, 22.869], [7.687, 3.928, 20.126], [4.113, 8.506, 22.382], [6.994, 9.941, 15.888], [2.186, 7.286, 20.233], [2.377, 5.811, 18.841], [1.128, 1.514, 14.775], [8.235, 2.041, 19.474], [9.534, 4.336, 20.794], [7.614, 7.253, 23.965], [1.746, 1.136, 17.286], [9.358, 3.293, 24.344], [4.58, 2.89, 16.767], [1.088, 8.316, 16.846], [0.609, 7.254, 23.967], [2.479, 4.538, 20.717], [9.359, 6.102, 24.394], [9.363, 9.915, 22.868], [9.362, 0.85, 24.395], [0.61, 5.782, 22.578], [4.02, 3.306, 20.172], [5.772, 4.156, 20.809], [2.471, 1.973, 20.46], [6.654, 5.427, 15.07], [2.362, 3.296, 24.345], [0.611, 2.001, 23.972], [9.444, 7.791, 16.601], [5.774, 5.815, 18.218], [7.272, 0.242, 13.171], [5.366, 6.481, 13.766], [2.259, 9.817, 20.75], [1.25, 4.178, 18.564], [7.214, 1.594, 14.486], [9.322, 0.869, 19.858], [9.038, 4.336, 18.281], [6.464, 7.734, 12.971], [7.553, 6.158, 17.027], [0.466, 6.707, 18.216], [3.926, 7.762, 16.592], [7.4, 6.386, 12.027], [5.487, 9.423, 13.758], [4.66, 1.091, 15.503], [7.165, 4.181, 13.374], [-0.187, 5.246, 15.713], [9.541, 5.826, 17.243], [7.075, 6.234, 19.623], [7.459, 7.266, 14.776], [6.292, 0.914, 15.756], [6.37, 1.89, 16.962], [0.427, 2.39, 13.72], [2.758, 6.946, 17.2], [5.482, 7.477, 16.858], [7.47, 8.309, 16.546], [2.338, 0.627, 19.013], [4.537, 6.877, 19.283], [7.986, 9.065, 13.181], [8.054, 3.077, 14.345], [3.931, 2.033, 18.514], [-0.052, 4.207, 14.572]]}, "run_times": ["melt and quench of 2 cells with the learned potential PET-MAD, 64 runs (177 atoms): 2,100 to 5,420 s each on 4 vCPUs (AMD EPYC, Intel Xeon).", "r²SCAN relaxation, 127 runs (177 atoms): 115 to 738 s each on 16 vCPUs (AMD EPYC, Intel Xeon).", "HSE06 single point, 4 runs (177 atoms): 435 to 541 s each on 16 vCPUs (AMD EPYC)."]}